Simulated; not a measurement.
{"material": "amorphous Al₀.₇Nb₀.₃O₁.₈ on Ga₂AsSb", "family": "amorphous insulators on silicon, germanium and other cubic channels", "design": {"channel": "Ga2AsSb", "host": "Al", "guest": "Nb", "share": 0.3, "nitrogen": 0}, "what": "one periodic stack of amorphous Al₀.₇Nb₀.₃O₁.₈ and Ga₂AsSb(001), with two interfaces", "formula": "Al39Ga48Nb17As20O113Sb20", "method": "A stack is periodic, with two abrupt interfaces on Ga₂AsSb(001), and has no native oxide, interlayer, hydrogen or fixed charge. Both of the channel's faces end in Ga. The insulator has just enough extra anions to take the electrons of the faces' cut bonds. The channel is an unstrained, ordered cell of eight atoms, and not a random alloy. The insulator was melted and quenched between the faces by the learned potential PET-MAD, with every mass set to 25 u, under restraints that keep the channel whole, its back bonds free of anions, the anions apart and the film unpolarised. Then r²SCAN relaxed it for up to about eight steps at one k-point, with the channel's inner planes held, and lined up the two sides by the potentials at their atoms. The insulator's edges are medians over 6 cells of the glass alone, which PET-MAD quenched and r²SCAN relaxed. They are from PBE0 with 1/ε∞ of exact exchange, in one snapshot of PET-MAD's zero-point and 300 K vibrations. The channel's edges are HSE06's at r²SCAN's lattice, with the valence edge raised as spin–orbit coupling raises r²SCAN's. The code is our DFT code, but for the channel's lattice and spin–orbit shift and the glass's ε∞, which are VASP's.", "check_against_measurements": {"summary": "This method failed its check, against internal photoemission from one group on 12 channels and photoemission from seven groups on silicon. Between channels, a change in the insulator's conduction edge over the channel's valence edge was 0.68 eV off (root mean square), where 0.5 was allowed and predicting no change gives 0.70. A change of insulator was 0.69 eV off for electrons, against 0.64, and 0.87 for holes, against 0.92. Without silica, both were about twice as far off as predicting no change. Against internal photoemission, the conduction edges of insulators other than silica lay 0.5 eV too low on silicon, on average, and 0.5 eV too high on germanium. Barriers for holes were 0.7 eV too high on average, and Al₂O₃'s and HfO₂'s on silicon 0.9 to 2.3 eV too high. Nine of the alloy channels weren't compared, SiGe among them. The channel's gap, which the barrier for electrons subtracts, is unchecked, as are the density, the permittivity and the bonds.", "properties": {}}, "caveats": ["The potential feels no long-range field, and it sets where the ions near the interface end up, and so the interface's dipole. Melting eight pairs again in r²SCAN moved their mean barriers by up to 0.7 eV, and the standard errors leave that out.", "A stack has a gap if r²SCAN gives it over 0.3 eV at its one k-point. The others are averaged in, and the mean is unsound if they are the majority.", "By our own rule, a cell is partly crystallised if its cations' strongest Bragg peak is over half a perfect crystal's. Glassy ones have 0.15 to 0.4 of it, and some lie between.", "The hybrid's gaps of these glasses can miss those of real films by about 2 eV either way. Silica's is 9.9 eV against a measured 8.9 (Afanas'ev and Stesmans, 2000)."], "this_stack": {"electron_barrier_ev": 1.82, "hole_barrier_ev": 3.769, "r2scan_gap_at_one_k_point_ev": 1.134}, "mean_of_all_stacks": {"electron_barrier_ev": 1.776, "hole_barrier_ev": 3.812, "percent_with_a_gap": 100.0}, "partly_crystallised": false, "strongest_bragg_peak_of_the_cations": 0.195, "mean_atom_of_the_channel_faces": {"bonds_to_insulator_anions": 2.0, "bonds_to_insulator_cations": 0.188, "bonds_along_the_face": 0.0, "share_with_under_four_bonds": 0.125}, "largest_force_left_ev_angstrom": 0.886, "quench_ps": 13.8, "structure_from_learned_potential": {"lattice_angstrom": [[11.814, 0.0, 0.0], [0.0, 11.814, 0.0], [0.0, 0.0, 32.929]], "sites_fractional": [["Ga", 0.9582, 0.9422, 0.4486], ["Ga", 0.2654, 0.2691, 0.4416], ["Ga", 0.0441, 0.4971, 0.4567], ["Ga", 0.2139, 0.731, 0.4465], ["Ga", 0.5298, 0.9996, 0.448], ["Ga", 0.7008, 0.208, 0.4353], ["Ga", 0.4821, 0.4633, 0.4476], ["Ga", 0.7555, 0.7571, 0.4466], ["As", 0.1364, 0.3852, 0.4012], ["Sb", 0.3774, 0.1121, 0.4042], ["As", 0.1103, 0.8642, 0.4022], ["Sb", 0.3805, 0.629, 0.407], ["As", 0.6167, 0.3702, 0.4013], ["Sb", 0.8852, 0.1214, 0.4069], ["As", 0.6343, 0.8737, 0.4009], ["Sb", 0.8835, 0.6068, 0.41], ["Ga", 0.0139, 0.2547, 0.3602], ["Ga", 0.2363, 0.9966, 0.3598], ["Ga", 0.9998, 0.7353, 0.3592], ["Ga", 0.2473, 0.5099, 0.3581], ["Ga", 0.5002, 0.2403, 0.3576], ["Ga", 0.7453, 0.0034, 0.3586], ["Ga", 0.5126, 0.753, 0.3592], ["Ga", 0.744, 0.5006, 0.3604], ["As", 0.125, 0.125, 0.3139], ["Sb", 0.375, 0.375, 0.3139], ["As", 0.125, 0.625, 0.3139], ["Sb", 0.375, 0.875, 0.3139], ["As", 0.625, 0.125, 0.3139], ["Sb", 0.875, 0.375, 0.3139], ["As", 0.625, 0.625, 0.3139], ["Sb", 0.875, 0.875, 0.3139], ["Ga", 0.0087, 0.0, 0.2691], ["Ga", 0.2413, 0.25, 0.2691], ["Ga", 0.0087, 0.5, 0.2691], ["Ga", 0.2413, 0.75, 0.2691], ["Ga", 0.5087, 0.0, 0.2691], ["Ga", 0.7413, 0.25, 0.2691], ["Ga", 0.5087, 0.5, 0.2691], ["Ga", 0.7413, 0.75, 0.2691], ["As", 0.125, 0.375, 0.2242], ["Sb", 0.375, 0.125, 0.2242], ["As", 0.125, 0.875, 0.2242], ["Sb", 0.375, 0.625, 0.2242], ["As", 0.625, 0.375, 0.2242], ["Sb", 0.875, 0.125, 0.2242], ["As", 0.625, 0.875, 0.2242], ["Sb", 0.875, 0.625, 0.2242], ["Ga", 0.0087, 0.25, 0.1794], ["Ga", 0.2413, 0.0, 0.1794], ["Ga", 0.0087, 0.75, 0.1794], ["Ga", 0.2413, 0.5, 0.1794], ["Ga", 0.5087, 0.25, 0.1794], ["Ga", 0.7413, 0.0, 0.1794], ["Ga", 0.5087, 0.75, 0.1794], ["Ga", 0.7413, 0.5, 0.1794], ["As", 0.125, 0.125, 0.1345], ["Sb", 0.375, 0.375, 0.1345], ["As", 0.125, 0.625, 0.1345], ["Sb", 0.375, 0.875, 0.1345], ["As", 0.625, 0.125, 0.1345], ["Sb", 0.875, 0.375, 0.1345], ["As", 0.625, 0.625, 0.1345], ["Sb", 0.875, 0.875, 0.1345], ["Ga", 0.9964, 0.0153, 0.0911], ["Ga", 0.2383, 0.2578, 0.0869], ["Ga", 0.0047, 0.5016, 0.0861], ["Ga", 0.2371, 0.7515, 0.0928], ["Ga", 0.5066, 0.0074, 0.0909], ["Ga", 0.7405, 0.252, 0.0871], ["Ga", 0.5069, 0.5003, 0.0891], ["Ga", 0.7398, 0.7513, 0.0887], ["As", 0.1217, 0.3813, 0.0393], ["Sb", 0.3866, 0.1384, 0.0451], ["As", 0.1224, 0.8868, 0.0548], ["Sb", 0.3718, 0.6344, 0.0478], ["As", 0.6184, 0.3796, 0.0419], ["Sb", 0.884, 0.1442, 0.0382], ["As", 0.6143, 0.8801, 0.0457], ["Sb", 0.8712, 0.6341, 0.0401], ["Ga", 0.0112, 0.2869, 0.9779], ["Ga", 0.2578, 0.9852, 0.0123], ["Ga", 0.0229, 0.772, 0.006], ["Ga", 0.2219, 0.5427, 0.0013], ["Ga", 0.5045, 0.26, 0.9881], ["Ga", 0.7539, 0.9852, 0.0067], ["Ga", 0.4801, 0.7736, 0.0002], ["Ga", 0.6941, 0.5426, 0.0017], ["O", 0.421, 0.0834, 0.6003], ["O", 0.3598, 0.2334, 0.9578], ["Al", 0.363, 0.8736, 0.9352], ["Al", 0.3855, 0.8421, 0.5183], ["O", 0.2419, 0.8007, 0.5009], ["O", 0.2208, 0.0194, 0.5289], ["O", 0.5892, 0.6542, 0.9868], ["O", 0.1995, 0.487, 0.6511], ["O", 0.9402, 0.4186, 0.9688], ["O", 0.48, 0.6482, 0.6738], ["Al", 0.0492, 0.9124, 0.7165], ["O", 0.6536, 0.8143, 0.6994], ["Al", 0.5146, 0.7982, 0.673], ["O", 0.8497, 0.687, 0.5749], ["Al", 0.965, 0.7715, 0.7952], ["O", 0.7893, 0.8436, 0.627], ["Al", 0.395, 0.409, 0.5203], ["Al", 0.4582, 0.9291, 0.6094], ["O", 0.1636, 0.2072, 0.474], ["O", 0.8943, 0.4439, 0.5786], ["O", 0.617, 0.1186, 0.4655], ["O", 0.5014, 0.4221, 0.6302], ["O", 0.3097, 0.0969, 0.6903], ["O", 0.697, 0.2226, 0.7181], ["O", 0.7538, 0.3468, 0.6527], ["O", 0.3695, 0.8998, 0.5674], ["O", 0.2959, 0.7169, 0.78], ["O", 0.1419, 0.3037, 0.9386], ["Nb", 0.0151, 0.5883, 0.8635], ["O", 0.3819, 0.0191, 0.9244], ["O", 0.3843, 0.8903, 0.6537], ["Al", 0.0297, 0.137, 0.6012], ["O", 0.3023, 0.2846, 0.6375], ["O", 0.3862, 0.3257, 0.7375], ["O", 0.7223, 0.8752, 0.8442], ["O", 0.5998, 0.9859, 0.8916], ["Al", 0.0235, 0.3509, 0.8344], ["Al", 0.1509, 0.3408, 0.6412], ["O", 0.8736, 0.3755, 0.7376], ["O", 0.4111, 0.3105, 0.5588], ["O", 0.9903, 0.4072, 0.6564], ["O", 0.943, 0.4689, 0.819], ["O", 0.4945, 0.1064, 0.7424], ["Nb", 0.2198, 0.3378, 0.7558], ["Al", 0.1168, 0.1136, 0.5078], ["O", 0.6068, 0.2205, 0.6049], ["O", 0.4447, 0.8544, 0.7194], ["Al", 0.59, 0.24, 0.8357], ["O", 0.7205, 0.5405, 0.9459], ["O", 0.0775, 0.6576, 0.8071], ["O", 0.5115, 0.5709, 0.9017], ["O", 0.0453, 0.9842, 0.4932], ["O", 0.5126, 0.4922, 0.5028], ["O", 0.045, 0.7507, 0.8853], ["O", 0.4855, 0.7833, 0.9404], ["O", 0.0936, 0.1982, 0.6497], ["Nb", 0.771, 0.8814, 0.7255], ["O", 0.2273, 0.9743, 0.8351], ["O", 0.0661, 0.0224, 0.7543], ["Nb", 0.2402, 0.1677, 0.934], ["Al", 0.7168, 0.3649, 0.7383], ["O", 0.5645, 0.8308, 0.6224], ["Nb", 0.2004, 0.0349, 0.7821], ["Al", 0.893, 0.4985, 0.7705], ["O", 0.2093, 0.6825, 0.7007], ["O", 0.625, 0.5862, 0.5716], ["O", 0.0154, 0.8509, 0.957], ["Al", 0.1873, 0.0845, 0.6579], ["O", 0.3701, 0.3611, 0.4695], ["O", 0.0808, 0.7897, 0.5533], ["O", 0.965, 0.0118, 0.6128], ["O", 0.4885, 0.8936, 0.8147], ["Al", 0.3707, 0.2718, 0.8641], ["O", 0.2945, 0.4918, 0.9536], ["Al", 0.512, 0.0851, 0.9162], ["Al", 0.1284, 0.7269, 0.9316], ["O", 0.5492, 0.7051, 0.7672], ["Nb", 0.005, 0.3538, 0.5544], ["Nb", 0.2072, 0.635, 0.5381], ["O", 0.2898, 0.9351, 0.754], ["O", 0.2622, 0.6715, 0.5939], ["O", 0.6625, 0.6647, 0.477], ["Al", 0.9466, 0.9829, 0.9374], ["Nb", 0.5746, 0.5251, 0.6637], ["O", 0.705, 0.1929, 0.8734], ["Nb", 0.6743, 0.2066, 0.6559], ["O", 0.4371, 0.2887, 0.8176], ["O", 0.7086, 0.7559, 0.9063], ["O", 0.2572, 0.184, 0.8769], ["Al", 0.1332, 0.8941, 0.5225], ["O", 0.8377, 0.7902, 0.7645], ["Nb", 0.4314, 0.805, 0.7731], ["O", 0.9471, 0.2424, 0.8578], ["Al", 0.8568, 0.9677, 0.6412], ["O", 0.7779, 0.3186, 0.9245], ["O", 0.2361, 0.822, 0.9112], ["O", 0.8474, 0.0165, 0.8925], ["Nb", 0.1633, 0.6471, 0.7559], ["Al", 0.1952, 0.4412, 0.9115], ["O", 0.1278, 0.3644, 0.5875], ["Al", 0.73, 0.9131, 0.903], ["Al", 0.9945, 0.4153, 0.7079], ["Al", 0.6276, 0.5901, 0.7842], ["O", 0.886, 0.6928, 0.835], ["O", 0.1293, 0.3397, 0.711], ["O", 0.1636, 0.9469, 0.6841], ["O", 0.2589, 0.1746, 0.7713], ["Al", 0.9941, 0.6916, 0.5791], ["O", 0.3432, 0.8712, 0.9887], ["O", 0.9095, 0.9227, 0.6937], ["O", 0.9218, 0.2468, 0.5985], ["O", 0.5292, 0.3762, 0.9469], ["O", 0.017, 0.8883, 0.8238], ["O", 0.1105, 0.3123, 0.7948], ["O", 0.1857, 0.0587, 0.6057], ["O", 0.5092, 0.2176, 0.6699], ["Al", 0.3204, 0.943, 0.6986], ["O", 0.4607, 0.9206, 0.4861], ["O", 0.9421, 0.1478, 0.9455], ["O", 0.5174, 0.4977, 0.8016], ["O", 0.4957, 0.2034, 0.8832], ["O", 0.4227, 0.6999, 0.5252], ["O", 0.065, 0.0032, 0.9006], ["O", 0.232, 0.4975, 0.7639], ["O", 0.7469, 0.5208, 0.7667], ["O", 0.855, 0.8513, 0.4707], ["Al", 0.8369, 0.4552, 0.9345], ["O", 0.6026, 0.4479, 0.7148], ["Al", 0.7507, 0.7303, 0.8537], ["Al", 0.8775, 0.3684, 0.6245], ["O", 0.3365, 0.4028, 0.8879], ["Al", 0.6021, 0.6704, 0.9326], ["O", 0.1384, 0.5867, 0.9082], ["O", 0.0587, 0.7884, 0.7481], ["Al", 0.6252, 0.2937, 0.9136], ["O", 0.047, 0.6786, 0.6303], ["O", 0.7177, 0.0068, 0.7504], ["Nb", 0.4428, 0.2659, 0.612], ["O", 0.6289, 0.3022, 0.7819], ["O", 0.0107, 0.542, 0.7385], ["O", 0.5931, 0.168, 0.9518], ["O", 0.6087, 0.3775, 0.8665], ["O", 0.1394, 0.6175, 0.4769], ["O", 0.9026, 0.5378, 0.8959], ["O", 0.0476, 0.1812, 0.5473], ["Nb", 0.1909, 0.6369, 0.6442], ["Al", 0.4177, 0.1877, 0.7104], ["O", 0.285, 0.5044, 0.5318], ["O", 0.0086, 0.4063, 0.5], ["O", 0.7511, 0.0695, 0.6543], ["O", 0.1029, 0.4324, 0.8673], ["O", 0.0739, 0.5761, 0.5562], ["Al", 0.2976, 0.0337, 0.5741], ["Al", 0.5659, 0.5138, 0.8548], ["Nb", 0.5766, 0.6511, 0.5248], ["Al", 0.6062, 0.968, 0.8358], ["Nb", 0.8501, 0.1824, 0.8952], ["Al", 0.6304, 0.1326, 0.7577], ["O", 0.1347, 0.6719, 0.9825], ["O", 0.18, 0.0628, 0.9706], ["O", 0.6934, 0.6126, 0.6442], ["O", 0.7955, 0.9386, 0.9558], ["Al", 0.4238, 0.4653, 0.9269], ["O", 0.613, 0.102, 0.8124], ["Nb", 0.713, 0.7318, 0.5979], ["O", 0.6447, 0.7868, 0.5489], ["Al", 0.4893, 0.3661, 0.7761], ["Nb", 0.1167, 0.8953, 0.867], ["O", 0.6571, 0.6239, 0.8368]]}, "structure_after_r2scan": {"lattice_angstrom": [[11.814, 0.0, 0.0], [0.0, 11.814, 0.0], [0.0, 0.0, 32.929]], "sites_fractional": [["Ga", 0.9616, 0.9377, 0.4492], ["Ga", 0.266, 0.2613, 0.4415], ["Ga", 0.0471, 0.4878, 0.4589], ["Ga", 0.2171, 0.7229, 0.4469], ["Ga", 0.5316, 0.9948, 0.4473], ["Ga", 0.7037, 0.2057, 0.4361], ["Ga", 0.4824, 0.4546, 0.4458], ["Ga", 0.7598, 0.7542, 0.4452], ["As", 0.1382, 0.3809, 0.402], ["Sb", 0.3788, 0.1076, 0.4041], ["As", 0.1125, 0.8582, 0.4032], ["Sb", 0.3835, 0.6248, 0.4074], ["As", 0.6192, 0.3649, 0.4004], ["Sb", 0.8883, 0.1194, 0.4083], ["As", 0.6375, 0.8716, 0.4003], ["Sb", 0.8874, 0.6014, 0.411], ["Ga", 0.0135, 0.2532, 0.3604], ["Ga", 0.2358, 0.9948, 0.3599], ["Ga", 0.9991, 0.7328, 0.3594], ["Ga", 0.2471, 0.5088, 0.3585], ["Ga", 0.4992, 0.238, 0.3573], ["Ga", 0.7472, 0.005, 0.3588], ["Ga", 0.513, 0.7524, 0.3591], ["Ga", 0.7452, 0.5002, 0.3606], ["As", 0.125, 0.125, 0.3139], ["Sb", 0.375, 0.375, 0.3139], ["As", 0.125, 0.625, 0.3139], ["Sb", 0.375, 0.875, 0.3139], ["As", 0.625, 0.125, 0.3139], ["Sb", 0.875, 0.375, 0.3139], ["As", 0.625, 0.625, 0.3139], ["Sb", 0.875, 0.875, 0.3139], ["Ga", 0.0087, 0.0, 0.2691], ["Ga", 0.2413, 0.25, 0.2691], ["Ga", 0.0087, 0.5, 0.2691], ["Ga", 0.2413, 0.75, 0.2691], ["Ga", 0.5087, 0.0, 0.2691], ["Ga", 0.7413, 0.25, 0.2691], ["Ga", 0.5087, 0.5, 0.2691], ["Ga", 0.7413, 0.75, 0.2691], ["As", 0.125, 0.375, 0.2242], ["Sb", 0.375, 0.125, 0.2242], ["As", 0.125, 0.875, 0.2242], ["Sb", 0.375, 0.625, 0.2242], ["As", 0.625, 0.375, 0.2242], ["Sb", 0.875, 0.125, 0.2242], ["As", 0.625, 0.875, 0.2242], ["Sb", 0.875, 0.625, 0.2242], ["Ga", 0.0087, 0.25, 0.1794], ["Ga", 0.2413, 0.0, 0.1794], ["Ga", 0.0087, 0.75, 0.1794], ["Ga", 0.2413, 0.5, 0.1794], ["Ga", 0.5087, 0.25, 0.1794], ["Ga", 0.7413, 0.0, 0.1794], ["Ga", 0.5087, 0.75, 0.1794], ["Ga", 0.7413, 0.5, 0.1794], ["As", 0.125, 0.125, 0.1345], ["Sb", 0.375, 0.375, 0.1345], ["As", 0.125, 0.625, 0.1345], ["Sb", 0.375, 0.875, 0.1345], ["As", 0.625, 0.125, 0.1345], ["Sb", 0.875, 0.375, 0.1345], ["As", 0.625, 0.625, 0.1345], ["Sb", 0.875, 0.875, 0.1345], ["Ga", 0.999, 0.0133, 0.09], ["Ga", 0.243, 0.2512, 0.089], ["Ga", 0.0033, 0.5057, 0.0888], ["Ga", 0.2394, 0.7488, 0.0932], ["Ga", 0.511, 0.0032, 0.091], ["Ga", 0.7428, 0.2495, 0.0863], ["Ga", 0.5113, 0.495, 0.0896], ["Ga", 0.7423, 0.748, 0.0891], ["As", 0.1351, 0.3926, 0.0457], ["Sb", 0.3823, 0.1264, 0.0451], ["As", 0.1212, 0.8784, 0.0541], ["Sb", 0.3788, 0.6325, 0.0494], ["As", 0.6144, 0.368, 0.0417], ["Sb", 0.8871, 0.1414, 0.0348], ["As", 0.6181, 0.8749, 0.0452], ["Sb", 0.8677, 0.6257, 0.0401], ["Ga", 0.0177, 0.3145, 0.9923], ["Ga", 0.2591, 0.97, 0.0114], ["Ga", 0.0225, 0.7561, 0.0073], ["Ga", 0.2328, 0.5412, 0.0028], ["Ga", 0.4911, 0.2393, 0.9871], ["Ga", 0.7593, 0.973, 0.0047], ["Ga", 0.4885, 0.7621, 0.9999], ["Ga", 0.6956, 0.5259, 0.0022], ["O", 0.437, 0.0719, 0.5974], ["O", 0.3476, 0.2186, 0.9573], ["Al", 0.3654, 0.8539, 0.9359], ["Al", 0.3928, 0.8307, 0.5176], ["O", 0.2475, 0.7902, 0.5015], ["O", 0.2288, 0.0079, 0.529], ["O", 0.5934, 0.6394, 0.9874], ["O", 0.2152, 0.4663, 0.6503], ["O", 0.9331, 0.426, 0.9726], ["O", 0.4848, 0.6388, 0.6691], ["Al", 0.055, 0.8777, 0.7133], ["O", 0.6576, 0.8106, 0.7006], ["Al", 0.5238, 0.7884, 0.6722], ["O", 0.8598, 0.6733, 0.5729], ["Al", 0.977, 0.7534, 0.7942], ["O", 0.7967, 0.836, 0.6219], ["Al", 0.4043, 0.3963, 0.5195], ["Al", 0.4722, 0.9177, 0.6084], ["O", 0.1664, 0.1979, 0.4747], ["O", 0.9058, 0.4324, 0.5849], ["O", 0.6159, 0.1157, 0.4645], ["O", 0.5148, 0.4034, 0.6285], ["O", 0.3124, 0.074, 0.6913], ["O", 0.6872, 0.219, 0.7233], ["O", 0.7742, 0.3307, 0.6639], ["O", 0.381, 0.8865, 0.5672], ["O", 0.3019, 0.6837, 0.7826], ["O", 0.1293, 0.301, 0.9454], ["Nb", 0.0155, 0.5696, 0.8634], ["O", 0.3771, 0.9972, 0.9237], ["O", 0.4044, 0.8875, 0.6546], ["Al", 0.0383, 0.1241, 0.6021], ["O", 0.3163, 0.2692, 0.6338], ["O", 0.3921, 0.2885, 0.738], ["O", 0.7158, 0.8402, 0.8437], ["O", 0.5916, 0.956, 0.8911], ["Al", 0.0212, 0.3267, 0.839], ["Al", 0.1643, 0.3226, 0.6402], ["O", 0.891, 0.3469, 0.7366], ["O", 0.4289, 0.2969, 0.5574], ["O", 0.0124, 0.3824, 0.6592], ["O", 0.9431, 0.4435, 0.8209], ["O", 0.5012, 0.0705, 0.7407], ["Nb", 0.2289, 0.2977, 0.7653], ["Al", 0.1232, 0.1023, 0.5086], ["O", 0.6333, 0.2119, 0.6084], ["O", 0.4403, 0.8197, 0.7191], ["Al", 0.5974, 0.1952, 0.8416], ["O", 0.7132, 0.5174, 0.9453], ["O", 0.0818, 0.6314, 0.8079], ["O", 0.5119, 0.5468, 0.9009], ["O", 0.0509, 0.9728, 0.4943], ["O", 0.5198, 0.4807, 0.5008], ["O", 0.0497, 0.7331, 0.8826], ["O", 0.4868, 0.7619, 0.9401], ["O", 0.109, 0.1804, 0.6489], ["Nb", 0.7784, 0.8758, 0.7265], ["O", 0.2453, 0.9504, 0.8391], ["O", 0.0612, 0.9881, 0.7498], ["Nb", 0.2192, 0.1614, 0.9372], ["Al", 0.7392, 0.3603, 0.7246], ["O", 0.5762, 0.817, 0.6211], ["Nb", 0.1851, 0.9873, 0.7842], ["Al", 0.9027, 0.4658, 0.7711], ["O", 0.2181, 0.6537, 0.702], ["O", 0.6331, 0.5732, 0.5689], ["O", 0.0119, 0.821, 0.9549], ["Al", 0.1928, 0.0585, 0.6582], ["O", 0.3737, 0.3518, 0.4688], ["O", 0.0897, 0.7763, 0.5545], ["O", 0.9757, 0.0004, 0.6159], ["O", 0.4857, 0.8583, 0.8138], ["Al", 0.3454, 0.2516, 0.8629], ["O", 0.2953, 0.4825, 0.9548], ["Al", 0.5014, 0.0647, 0.9109], ["Al", 0.1201, 0.7106, 0.933], ["O", 0.5546, 0.6684, 0.7666], ["Nb", 0.0089, 0.3414, 0.5565], ["Nb", 0.2174, 0.623, 0.5385], ["O", 0.2844, 0.9019, 0.7545], ["O", 0.2705, 0.6569, 0.5947], ["O", 0.6632, 0.6603, 0.4741], ["Al", 0.9388, 0.9475, 0.9339], ["Nb", 0.5823, 0.5198, 0.659], ["O", 0.6935, 0.1617, 0.882], ["Nb", 0.6813, 0.1879, 0.66], ["O", 0.3547, 0.3006, 0.8133], ["O", 0.7093, 0.7266, 0.9058], ["O", 0.2308, 0.1702, 0.8804], ["Al", 0.1391, 0.8823, 0.5234], ["O", 0.8478, 0.7876, 0.7655], ["Nb", 0.4343, 0.7669, 0.7723], ["O", 0.9447, 0.2176, 0.8619], ["Al", 0.8645, 0.952, 0.6417], ["O", 0.7845, 0.2993, 0.9262], ["O", 0.2366, 0.7993, 0.9134], ["O", 0.8403, 0.983, 0.8891], ["Nb", 0.1692, 0.6116, 0.7566], ["Al", 0.1908, 0.4282, 0.9151], ["O", 0.1367, 0.3491, 0.5869], ["Al", 0.7232, 0.8836, 0.9019], ["Al", 0.0192, 0.3827, 0.7111], ["Al", 0.6325, 0.5515, 0.7829], ["O", 0.8917, 0.6764, 0.8335], ["O", 0.1474, 0.3065, 0.717], ["O", 0.1722, 0.9169, 0.6819], ["O", 0.2405, 0.1292, 0.7738], ["Al", 0.004, 0.6757, 0.5799], ["O", 0.3478, 0.8567, 0.9893], ["O", 0.9147, 0.8967, 0.6915], ["O", 0.9289, 0.233, 0.601], ["O", 0.5264, 0.3589, 0.949], ["O", 0.0558, 0.8691, 0.8177], ["O", 0.1085, 0.286, 0.8001], ["O", 0.1986, 0.0378, 0.606], ["O", 0.5154, 0.1906, 0.6689], ["Al", 0.3263, 0.9204, 0.7], ["O", 0.4636, 0.9107, 0.4845], ["O", 0.9269, 0.1017, 0.9447], ["O", 0.522, 0.4636, 0.8028], ["O", 0.4688, 0.1654, 0.8707], ["O", 0.4281, 0.6881, 0.524], ["O", 0.0603, 0.9772, 0.8993], ["O", 0.2336, 0.4684, 0.7653], ["O", 0.7549, 0.4834, 0.7647], ["O", 0.8549, 0.8501, 0.4705], ["Al", 0.836, 0.4412, 0.9343], ["O", 0.6188, 0.4488, 0.7085], ["Al", 0.7539, 0.699, 0.8533], ["Al", 0.8919, 0.3515, 0.63], ["O", 0.3285, 0.3793, 0.8918], ["Al", 0.6029, 0.6452, 0.9329], ["O", 0.1283, 0.5693, 0.9113], ["O", 0.0627, 0.7553, 0.7459], ["Al", 0.633, 0.2788, 0.9185], ["O", 0.0557, 0.6558, 0.6311], ["O", 0.7331, 0.0058, 0.7497], ["Nb", 0.4564, 0.251, 0.6109], ["O", 0.5912, 0.2523, 0.7915], ["O", 0.0214, 0.5132, 0.7403], ["O", 0.5755, 0.1524, 0.9477], ["O", 0.5993, 0.3439, 0.8696], ["O", 0.146, 0.607, 0.4774], ["O", 0.896, 0.525, 0.8949], ["O", 0.054, 0.168, 0.5488], ["Nb", 0.2007, 0.6161, 0.6448], ["Al", 0.4251, 0.1587, 0.7103], ["O", 0.2956, 0.4923, 0.5324], ["O", 0.0079, 0.3966, 0.5021], ["O", 0.7583, 0.0514, 0.6591], ["O", 0.1001, 0.4142, 0.8704], ["O", 0.0845, 0.5622, 0.5563], ["Al", 0.309, 0.0197, 0.5736], ["Al", 0.5702, 0.483, 0.8556], ["Nb", 0.5818, 0.6376, 0.5222], ["Al", 0.6007, 0.9304, 0.8361], ["Nb", 0.8492, 0.1498, 0.8985], ["Al", 0.6268, 0.1158, 0.7619], ["O", 0.1369, 0.6599, 0.9844], ["O", 0.1731, 0.0448, 0.971], ["O", 0.7044, 0.6039, 0.641], ["O", 0.7909, 0.9094, 0.9549], ["Al", 0.4213, 0.4457, 0.9275], ["O", 0.6226, 0.0626, 0.8152], ["Nb", 0.7217, 0.7211, 0.5945], ["O", 0.6502, 0.7747, 0.5462], ["Al", 0.4712, 0.3331, 0.782], ["Nb", 0.1345, 0.8745, 0.8692], ["O", 0.6684, 0.585, 0.8359]]}, "definitions": "The barrier for holes is the channel's valence edge less the insulator's, and that for electrons is the insulator's conduction edge less the channel's. By our own rule, the glass's valence edge passes over one filled level for every 20 anions, which in oxides usually puts it 0.2 to 0.7 eV under the highest, and with nitrogen can put it further. Its conduction edge passes over up to as many empty levels that are spread over fewer than ten atoms.", "run_times": ["r²SCAN and HSE06 on the channel's crystal in our DFT code (8 atoms): 91 s on 16 vCPUs (AMD EPYC).", "melt, quench and vibrations of the glass with PET-MAD, 6 runs (112 atoms): 2,189 to 4,916 s each on 4 vCPUs (AMD EPYC).", "r²SCAN relaxation of the glass in our DFT code, 6 runs (112 atoms): 214 to 673 s each on 16 vCPUs (AMD EPYC, Intel Xeon).", "levels of the glass in our DFT code, once with HSE06 and twice with dielectric-dependent PBE0, 6 runs (112 atoms): 176 to 560 s each on 16 vCPUs (AMD EPYC, Intel Xeon).", "melt and quench of the insulator on the channel with PET-MAD, 10 runs (257 atoms): 615 to 1,809 s each on 16 vCPUs (AMD EPYC, Intel Xeon).", "r²SCAN relaxation of the stack in our DFT code, 10 runs (257 atoms): 225 to 417 s each on 16 vCPUs (AMD EPYC, Intel Xeon)."]}